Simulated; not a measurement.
{"formula": "CaRu2Al10", "space_group": "Cmcm", "property": "surface energy and work function", "of": {"face": "(1 1 0)", "terminations": ["half a plane of Al, with 2 Al at 0.45 Å beneath it as cut", "half a plane of Al, with 2 Al at 1.03 Å beneath it as cut"]}, "method": {"name": "r²SCAN on a slab", "program": "dft", "known_error": "In our r²SCAN tests, work functions were 0.2 eV too low on average and up to 0.7 (37 faces of 16 crystals), and five elements' mean surface energies within 21% of measurement; compounds' are untested."}, "notes": ["The surface stress is rough: in our test on one face of a metal, it went from 0.8 to 1.9 N/m with the mesh and the thickness.", "The cut leaves half of one plane on each side, and a face that ends in a whole plane can have very different values.", "The cut breaks 31.4 Al–Al (2.60 to 3.02 Å), 12.1 Ca–Al (3.16 to 3.65 Å), 11.3 Ru–Al (2.57 to 2.74 Å) and 3.2 Ca–Ru (3.46 Å) bonds per nm², for the two new faces together.", "The slab's two sides differ, so its energy and stress are their means, and any pair of numbers is in the order of the terminations.", "The slab is bare and stoichiometric. A learned potential (PET-OMat) chose its cut and starting positions, from which r²SCAN relaxed it, with its middle held. A reconstruction may have been missed, and no other thickness was tried."], "values": {"mean_surface_energy_J_per_m2": 1.58, "work_function_eV": [3.9, 4.28], "mean_tensile_surface_stress_averaged_over_directions_N_per_m": 1.4, "outer_atoms_move_out_from_slab_middle_A": [{"Al": -0.13}, {"Al": {"least": -0.4, "greatest": -0.2}}]}, "structure": {"cell": {"a": 9.063, "b": 10.247, "c": 9.089}, "sites": [["Ca", "4c", 0, 0.1244, 0.25], ["Ru", "8d", 0.25, 0.25, 0], ["Al", "8e", 0.2267, 0, 0], ["Al", "8f", 0, 0.1578, 0.5997], ["Al", "8f", 0, 0.3763, 0.0463], ["Al", "8g", 0.151, 0.6291, 0.25], ["Al", "8g", 0.2255, 0.3634, 0.25]], "relaxed_in": "r²SCAN", "starting_structure": "a calculated one from the Alexandria database", "slab": {"atoms": 104, "thickness_A": 13.6, "surface_cell": {"a": 9.09, "b": 13.68, "gamma": 90.0}}}, "ground_state": {"method": "r²SCAN", "program": "dft", "energy_above_hull_meV_per_atom": 0, "magnetic_order": "none"}, "notes_on_the_results": {"notes": ["Relaxing forms new Al–Al bonds of 2.82 Å in place of severed ones.", "Another cut of this face gives 1.51 J/m², as the mean of its two sides."]}, "run_times": {"this_property": ["The learned potential PET-OMat, first guess at the structure, which DFT may not use (26 atoms): 7 s on 4 vCPUs (Intel Xeon).", "The learned potential PET-OMat, screening and relaxations of candidate slabs, 4 runs (at most 112 atoms): from 83 s (1 face) to 8.2 min (13 faces) on 16 vCPUs, summing to 15 min.", "r²SCAN relaxation in a fixed cell, 6 runs (cell with vacuum): from 32 s (52 atoms, 36 k-points, 5 steps) to 4.8 min (104 atoms, 9 k-points, 6 steps) on 16 vCPUs, summing to 14 min.", "r²SCAN single point, 12 runs: from 14 s (26 atoms, 8×8×8 k-mesh) to 2.8 min (104 atoms, 20 k-points, cell with vacuum) on 16 vCPUs, summing to 16 min.", "Together these used 12 vCPU-hours.", "These runs were for 6 cuts of its faces together."]}}